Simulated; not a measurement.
{"formula": "SbP5O14", "space_group": "Pnma", "property": "point defect", "of": {"defect": "Sb vacancy"}, "method": {"name": "r²SCAN supercell at one k-point, searched from several starting structures in PBEsol, corrected for its size, and set against HSE06's band edges", "program": "VASP 6.6.1, with our DFT code for the band edges and the permittivity, and pydefect 0.10.1 for the correction"}, "notes": ["Charges from +1 to −3 were calculated, in a supercell of 80 atoms whose images lie 8.7 Å apart. There, at one mean-value k-point, away from Γ, VASP relaxed 41 defect structures with PBEsol, and then, with r²SCAN, the best at each charge that the defect held. A relaxation stops, often at its first step in the second functional, once it is predicted to gain under 4 meV more in the first or 8 meV in the second, and that gain is counted. One that runs out of steps may have up to 50 meV left. The size correction (after Kumagai and Oba) uses a static permittivity of 11 to 21 by axis.", "The band edges are HSE06's, by our DFT code, 6.3 eV apart. Aligned by the mean electrostatic potential, HSE06's valence-band top lies 0.61 eV below r²SCAN's, and its conduction-band bottom 0.30 eV above r²SCAN's, whose gap is 5.41 eV with the supercell's settings. These values leave out spin–orbit coupling, which narrows the ground state's gap by 0.14 eV. Unless it is said below, a deep level stays put while those edges move, so its depth changes by that edge's shift.", "The remaining notes are on the crystal's structure and ground state.", "The gap in r²SCAN is typically 20 to 30% too narrow, by our tests.", "With spin–orbit coupling a gap in r²SCAN is usually too narrow, so it needn't be nearer the real one than the gap without."], "caution": "Some of these results are doubtful; see the notes after them.", "values": {"stable_charges": null, "transition_levels": null, "formation_energy_with_fermi_level_at_valence_band_top_eV": null, "formation_energy_with_fermi_level_in_mid_gap_eV": null}, "structure": {"cell": {"a": 8.739, "b": 12.884, "c": 9.117}, "sites": [["Sb", "4c", 0.0207, 0.25, 0.083], ["P", "4c", 0.435, 0.25, 0.0056], ["P", "8d", 0.0029, 0.582, 0.2999], ["P", "8d", 0.248, 0.5652, 0.7721], ["O", "4c", 0.2768, 0.25, 0.9492], ["O", "4c", 0.4707, 0.25, 0.165], ["O", "8d", 0.0059, 0.6305, 0.156], ["O", "8d", 0.0296, 0.1536, 0.5641], ["O", "8d", 0.1248, 0.5026, 0.6755], ["O", "8d", 0.1511, 0.1161, 0.1617], ["O", "8d", 0.1559, 0.526, 0.3491], ["O", "8d", 0.1737, 0.6259, 0.8893]], "relaxed_in": "r²SCAN", "starting_structure": "a guess, made by putting other elements into another crystal's structure, and relaxing or resizing it with learned potentials"}, "ground_state": {"method": "r²SCAN", "program": "our DFT code", "energy_above_hull_meV_per_atom": 0, "magnetic_order": "none"}, "notes_on_the_results": {"notes": ["The defect's levels aren't settled, since at a charge of +1 and 0 the whole cell rearranged. Started from the same rearrangement, the perfect supercell gains nothing that matters in PBEsol, so the rearrangement is the defect's own, and reaches too far for this cell.", "The study goes on without counting those runs of the defect, so none of the numbers below is settled. That leaves no calculated state at a charge of +1 and 0, though one there may be stable. It may lie far lower, so any formation energy below may be far too high, and any charge beyond those that were calculated is a guess. As the Fermi level rises through the gap, the defect's charge goes from 0 to −1, then −2, then −3. (0/−1) isn't settled: at a charge of 0, a state that holds its hole may be missing. (−1/−2) isn't settled: at a charge of −1, a further hole may well be held like the one before it, but this method can't show by how much. (−2/−3) lies 2.50 eV above the valence-band top and 3.83 eV below the conduction-band bottom: its hole traps itself on a single O (one with 1 P neighbour). That comes from the closed shell's own orbital, counted from the band edge, which avoids the self-interaction that spreads such a carrier. This level moves with that edge, so HSE06's shift is no part of its depth. It isn't known whether the defect can turn positive.", "At a charge of −3, its 6 nearest O (at first 2.19 to 2.55 Å away) move by up to 0.2 Å outwards. At a charge of −2 the defect has the trapped hole. 82% of its orbital is on one O. The O's bond to P, of 1.44 Å, lengthens by 0.11 Å. Another bond of 2.22 Å, between one O and one Sb, lengthens by 0.27 Å.", "Formation energy, not settled: 1.64 eV with the Fermi level in mid-gap (8.22 eV or less at the valence-band top and −7.84 eV at the conduction-band bottom), under the conditions of growth that favour the defect most, with a chemical potential, counted from the element at 0 K, of −3.15 eV for Sb, in equilibrium with solid P₂O₅ from the Materials Project and solid SbP₂O₇ from the Materials Project. Under the conditions that favour it least, it costs 2.62 eV more. Where the energy is below zero, the defect would form until it had moved the Fermi level.", "At a charge of −2 the defect can capture an electron from the conduction-band bottom, which frees 3.83 eV. Its luminescence isn't settled, since its levels aren't, so these numbers are only for information. The atoms then move, by 6.7 amu^½ Å in mass-weighted distance, and give 1.87 eV to phonons, so the emission peaks at 1.95 eV. Of that relaxation, 0.52 eV is the correction for the cell's size, mostly for the ions' polarisation beyond it. The motion and its forces are only those within the cell. By the forces that set off that motion, the phonons' mean energy is 100 meV, and so the Huang–Rhys factor is 19. That makes the band 1.02 eV wide at half its height in the cold, and 1.04 eV at 300 K. The two states' parabolas cross 0.51 eV up, which is the classical barrier to capture without light. Any error in HSE06's gap passes into these energies.", "At a charge of +1, 0 and −1 at least one starting structure didn't settle, or rearranged the whole cell, and is left out. At a charge of −1 or above, the vacancy's holes can bond the anions around it in many ways. So further starting structures brought those anions together, or moved one towards the empty site. The most promising new structures, if any, were also relaxed in r²SCAN, and count where it finds them clearly lower. A still lower one isn't ruled out.", "These further numbers aren't settled. States at a charge of +1 and 0 aren't counted, since the whole cell rearranged. A state at a charge of −1 isn't counted, since this method can't put a further, loosely held hole on the same footing as the trapped first one. If they are counted, then by r²SCAN's own states, at +1, 0, −1, −2 and −3, without the trapped one, the metastable (0/−1) lies 1.30 eV above the valence-band top, (+1/−1) lies 1.43 eV above the valence-band top, (−1/−2) lies 1.51 eV above the valence-band top and the uncounted state at a charge of 0 misses being stable by 0.13 eV.", "The remaining notes are on the crystal's structure and ground state.", "The ground state's band edges weren't searched for again with spin–orbit coupling, so its gap with that may be too wide."], "on_the_method": {"known_error": "This sort of defect wasn't checked systematically, but donors' levels deeper than 0.1 eV were 0.4 eV from measured ones on average, and anion vacancies' 0.6 eV; formation energies were 0.5 eV off for Schottky and Frenkel pairs, nearly all in halides, and a like calculation of neutral oxygen vacancies was 0.8 eV off."}}, "run_times": {"this_property": ["Our DFT code, r²SCAN single point (80 atoms, 12 k-points): 10 s on 16 vCPUs (AMD EPYC).", "Our DFT code, HSE06 single point with band energies (80 atoms, 4 k-points, bands at 2 k-points): 5.6 min on 32 vCPUs (Intel Xeon).", "Our DFT code, r²SCAN single point with band energies (80 atoms, 24 k-points, bands at 4 k-points): 55 s on 16 vCPUs (Intel Xeon).", "Our DFT code, r²SCAN DFPT Γ-point phonons, permittivity and Born charges with their ground state (80 atoms, 12 k-points, further k-points of its own for the field's response): 4.3 min on 16 vCPUs (AMD EPYC).", "pydefect, finite-size charge corrections, 56 runs: 2 to 4 s each on 4 vCPUs, summing to 2.3 min.", "Its runs, timed or not, include those on the perfect crystal, and any on an element, but not those behind its hull of competing phases."]}}